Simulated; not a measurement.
{"formula": "Bi8Te9", "space_group": "R-3m", "property": "band gap", "method": {"name": "HSE06, without phonons or spin–orbit coupling, but for the values that name the coupling", "program": "dft", "known_error": "In our tests HSE06 closed several narrow gaps, of up to 0.3 eV, and an optical one of 0.75 eV. A zero can also be false where the real crystal has a lower symmetry."}, "notes": ["The calculation keeps the crystal's symmetry, so it could miss a gap that needs orbitals or charges to order, or atoms to pair."], "caution": "The crystal's structure or ground state is in some doubt; see the notes after the results.", "values": {"band_gap_eV": 0.0, "band_gap_with_spin_orbit_eV": 0.0}, "structure": {"cell": {"a": 4.415, "c": 105.605}, "sites": [["Bi", "6c", 0, 0, 0.1176], ["Bi", "6c", 0, 0, 0.1745], ["Bi", "6c", 0, 0, 0.3526], ["Bi", "6c", 0, 0, 0.4126], ["Te", "3a", 0, 0, 0], ["Te", "6c", 0, 0, 0.0632], ["Te", "6c", 0, 0, 0.2348], ["Te", "6c", 0, 0, 0.298], ["Te", "6c", 0, 0, 0.4672]], "relaxed_in": "r²SCAN+rVV10", "starting_structure": "a calculated one from the Materials Project"}, "ground_state": {"method": "r²SCAN+rVV10", "program": "dft", "energy_above_hull_meV_per_atom": 1, "band_gap_eV": 0.0, "band_gap_with_spin_orbit_eV": 0.0, "magnetic_order": "none"}, "notes_on_the_results": {"notes": ["The bands touch, cross or nearly do, so any gap is under 0.05 eV.", "The band edges aren't followed once the gap has closed, so how far the bands overlap or have crossed is unknown.", "When HSE06 is made self-consistent with spin–orbit coupling, any gap is still under 0.05 eV.", "The remaining notes are on the crystal's structure and ground state.", "The ground state's bands, in r²SCAN+rVV10, touch or overlap only slightly, and that functional can close a real gap.", "Spin–orbit coupling takes the ground state's density of states at the Fermi level from 0.01 to 0.07 per eV per atom."]}, "run_times": {"this_property": ["HSE06 single point with band energies (17 atoms, 49 k-points, bands at 5 k-points): 4.4 min on 32 vCPUs (Intel Xeon).", "HSE06+SOC single point with band energies (17 atoms, 49 k-points, bands at 2 k-points): 5.2 h on 8 vCPUs (AMD EPYC).", "Together these used 44 vCPU-hours."]}}